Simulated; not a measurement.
{"formula": "ZnS", "space_group": "P6_3mc", "property": "point defect", "of": {"defect": "interstitial H"}, "method": {"name": "r²SCAN supercell at one k-point, searched from several starting structures in PBEsol, corrected for its size, and set against HSE06's band edges, with the energies of the states that are stable or nearly so from a larger supercell of 192 atoms", "program": "VASP 6.6.1, with our DFT code for the band edges and the permittivity, and pydefect 0.10.1 for the correction", "known_error": "Hydrogen's levels were 0.07 eV from measured ones on average in eight semiconductors, though in wide gaps it came out deep where a shallow state is also seen; formation energies were 0.5 eV off for Schottky and Frenkel pairs, nearly all in halides, and a like calculation of neutral oxygen vacancies was 0.8 eV off; those tests had no larger supercell."}, "notes": ["Charges from +1 to −1 were calculated, in a supercell of 84 atoms whose images lie 10.1 Å apart. There, at one mean-value k-point, away from Γ, VASP relaxed 26 defect structures with PBEsol, and then, with r²SCAN, the best at each charge that the defect held. A relaxation stops, often at its first step in the second functional, once it is predicted to gain under 4 meV more in the first or 8 meV in the second, and that gain is counted. One that runs out of steps may have up to 50 meV left. The size correction (after Kumagai and Oba) uses a static permittivity of 8.4 to 8.6 by axis.", "H₂ is taken as no richer than at 1000 K and 1 bar, and all else is at 0 K. Steam and hydrogen's other gaseous compounds are counted only as solids at 0 K, so in a crystal that hydrogen reduces easily the true formation energy is higher.", "Only its likeliest places were calculated, so a lower one may have been missed. Only the nearest neighbours are listed, so longer bonds may be left out. HSE06 often makes so wide a gap too narrow, by a few tenths of an eV or, in the widest, by over 2 eV, so levels may lie further from one edge or both than is given, and one just inside the true gap may be missed. The edges' error also passes into the formation energies of charged states, and of those with a shallow or localised carrier.", "The remaining notes are on the crystal's structure and ground state.", "The gap in r²SCAN is typically 20 to 30% too narrow, by our tests."], "caution": "Some of these results are doubtful; see the notes after them.", "values": {"host_band_gap_eV": 3.39, "stable_charges": [1, -1], "transition_levels": [{"charges": "+1/-1", "above_valence_band_eV": 2.16, "below_conduction_band_eV": 1.23}], "formation_energy_with_fermi_level_at_valence_band_top_eV": {"+1": 0.37, "-1": 4.68}, "formation_energy_with_fermi_level_in_mid_gap_eV": 2.06, "growth_for_these_energies": {"favours_the_defect": "most", "chemical_potentials_from_elements_at_0_K_eV": {"H": -0.71}, "in_equilibrium_with": ["H₂ gas at 1000 K and 1 bar"]}}, "structure": {"cell": {"a": 3.81, "c": 18.689}, "sites": [["Zn", "2a", 0, 0, 0], ["Zn", "2b", "1/3", "2/3", 0.1668], ["Zn", "2b", "1/3", "2/3", 0.8332], ["S", "2a", 0, 0, 0.1251], ["S", "2b", "1/3", "2/3", 0.2916], ["S", "2b", "1/3", "2/3", 0.9581]], "relaxed_in": "r²SCAN", "starting_structure": "a calculated one from the Materials Project"}, "ground_state": {"method": "r²SCAN", "program": "our DFT code", "energy_above_hull_meV_per_atom": 0, "magnetic_order": "none"}, "notes_on_the_results": {"notes": ["Aligned by the mean electrostatic potential, HSE06's valence-band top lies 0.46 eV below r²SCAN's, and its conduction-band bottom 0.20 eV above r²SCAN's, whose gap is 2.73 eV with the supercell's settings. Unless it is said below, a deep level stays put while those edges move, so its depth changes by that edge's shift.", "With r²SCAN, VASP also relaxed the states that are stable or nearly so in a larger supercell, of 192 atoms whose images lie 15.2 Å apart, and corrected them likewise. That changed their energies by −0.02 eV at +1, +0.01 eV at 0, −0.09 eV at 0 with the electron trapped and −0.03 eV at −1. The results include those changes, while the structures, the relaxation that follows a capture and any other state's energy are the first cell's. Counting from the valence-band top, the first cell alone gave (+1/−1) at 2.16 eV.", "The level (+1/−1) takes more than one electron at once (negative U), and there the charge 0 lies 0.28 eV higher with its electron self-trapped (and its self-interaction taken out).", "At a charge of +1, it has 1 S at 1.35 Å, and one Zn atom has moved 0.8 Å away from it. At a charge of −1, it has 2 Zn at 1.77 Å.", "The following capture's numbers are only for information, and aren't settled, since one of its two states is never stable. At a charge of 0 the defect can capture a hole from the valence-band top, which frees 2.44 eV. The atoms then move, by 3.8 amu^½ Å in mass-weighted distance, and give 1.10 eV to phonons, so the emission peaks at 1.34 eV. Of that relaxation, 0.08 eV is the correction for the cell's size, mostly for the ions' polarisation beyond it. The motion and its forces are only those within the cell. By the forces that set off that motion, the phonons' mean energy is 149 meV, and so the Huang–Rhys factor is 7.4. That makes the band 0.95 eV wide at half its height in the cold, and 0.96 eV at 300 K. The two states' parabolas cross 0.41 eV up, which is the classical barrier to capture without light. Any error in HSE06's gap passes into these energies. This capture is at the level (+1/0), 2.44 eV above the valence-band top and 0.95 eV below the conduction-band bottom. That isn't among the levels above, since the state at a charge of 0 misses being stable by 0.28 eV where it comes nearest. In that state the electron traps itself. 34% of its orbital is on one S, with 24% on one Zn and 13% on one H nearby. The S's bond to H, of 1.35 Å, lengthens by 0.29 Å, and its 3 bonds to Zn, of 2.40 Å, shorten by 0.09 Å. The S moves 0.23 Å relative to those neighbours.", "With the Fermi level at the valence-band top, the formation energy is 2.81 eV at a charge of 0. By these runs that charge is never stable.", "Another form of this crystal is 1 meV per atom lower, so this one may be unstable to a distortion that this supercell can't hold."]}, "run_times": {"this_property": ["Our DFT code, r²SCAN single point (12 atoms, 72 k-points): 22 s on 4 vCPUs (Intel Xeon).", "Our DFT code, HSE06 single point (12 atoms, 72 k-points): 31 s on 16 vCPUs (AMD EPYC).", "Our DFT code, r²SCAN single point with band energies (12 atoms, 128 k-points, bands at 4 k-points): 31 s on 4 vCPUs (Intel Xeon).", "Our DFT code, r²SCAN DFPT Γ-point phonons, permittivity and Born charges with their ground state (12 atoms, 98 k-points, further k-points of its own for the field's response): 44 s on 16 vCPUs (AMD EPYC).", "pydefect, finite-size charge corrections, 33 runs: 2 to 4 s each on 4 vCPUs, summing to 78 s.", "Its runs, timed or not, include those on the perfect crystal, and any on an element, but not those behind its hull of competing phases."]}}